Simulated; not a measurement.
{"property": "core-level binding energies and their shifts (XPS)", "surface": "bare CoSi₂(111), ending in a Si–Co–Si trilayer", "species": "Co(CO)3(NO) (tricarbonyl(nitrosyl)cobalt), adsorbed whole. Its N is bonded to 1 Co and 1 Si of the surface; its Co is bonded to 1 Si of the surface; 1 of its O is bonded to 1 Si of the surface.", "structure_from": "r²SCAN+rVV10 in our DFT code relaxed it, after a search with a learned potential. It's the lowest structure found in which the adsorbate stays whole, but the search also met a lower product of a reaction. In that functional it lies at -1.81 eV from the clean slab and the free adsorbate.", "series": ["Core levels after adsorption of Co(CO)3(NO) on bare silicides and aluminides, changing the compound"], "slab": "The slab was cut from the bulk crystal, with 3 Si–Co–Si trilayers. The lowest is held at the bulk's places. Here its cell has 54 Si, 28 Co, 3 C, 4 O and N in all, on 1.10 nm², which makes 0.91 of the added species per nm².", "definition": "A binding energy is the energy that takes one electron out of that atom's core shell, with the other electrons relaxed and the nuclei held, as in the main line of an X-ray photoelectron spectrum (XPS). It counts from the Fermi level. For a shift from a gas, the clean face's work function is added. A shift is this line less the other, so that a positive one is a higher binding energy. Its initial-state part is the change in the depth of the shell's Kohn–Sham level without a hole, and its final-state part is the rest, which is negative where the hole is better screened. Satellites, multiplets and vibrations are left out.", "method": "Plane-wave PAW DFT in VASP 6.6.1, in r²SCAN, RPBE and PBEsol, all on that one structure, with a cutoff of 450 eV, real-space projectors, Gaussian smearing of 0.15 eV, a shifted 3×3 mesh, and the Coulomb kernel cut off across the vacuum. The PAW files are Si_GW, Co, C, O and N_GW. Each energy is the difference of two self-consistent total energies, with and without the hole (ΔSCF). The hole is spherical and has no spin, and the rest of the core is frozen. The runs have no spin. The electron goes to the Fermi level. Our own classical correction, for a charge and its mirror image with the calculated dipole, takes out the repulsion of the hole's periodic images. Charges are Bader's, from critic2, and count the hole's own. They're only a rough guide to a shift, since a hole makes its atom's basin swell, and the border between two atoms of one element moves easily. So a species' gain of Bader electrons overstates what the hole draws from the slab, most of all where its atom is bonded to the surface. A bond here is a distance within about 0.4 Å of the sum of two covalent radii.", "scale": "The calculation gives only differences, so each functional is made to match one measured line of each element, which no shift depends on: Co 2p3/2 at 778.06 eV from the Fermi level in CoTe₂ (as given by Shelke et al., 2025); O 1s at 539.9 eV in H2O gas (as given by Ozaki et al., 2016); N 1s at 405.52 eV in NH3 gas (as given by Jana and Herbert, 2023); C 1s at 290.84 eV in CH4 gas (as given by Wang and Chong, 2025); Si 2p3/2 at 107.1 eV in SiH4 gas (our estimate from the 107.3 eV that Ozaki et al., 2016 give for Si 2p, which we take for the doublet's centre).", "known_errors": "Our lab check was on faces of metals, clean and with atoms or small molecules. r²SCAN missed 19 measured shifts of the substrate's own top atoms by 0.07 eV on average, or 20% of their mean size (RPBE by 0.06 eV and PBEsol by 0.06 eV), and by 0.1 at most, and had the right sign in 15 of the 15 of 0.2 eV or more. It missed 34 binding energies by 0.20 eV on average, or 0.05% (RPBE by 0.26 eV and PBEsol by 0.27 eV), and by 0.7 at most. In a change of those from one species or surface to another it missed by 0.29 eV, or 23% of the changes' mean size. That met our own marks. It had no case like this one, with such a species on this sort of substrate, so these values' errors may be larger. A transition metal's own line in a compound is less sure: r²SCAN missed 6 measured shifts of Ti, Cr, Fe and Co between gases by 0.45 eV on average, or 18% (HSE06 by 0.30 eV). The scale of Co is set in a metallic crystal, and carries over to other materials less well. On such scales r²SCAN's binding energies of gases were off from measurements by -0.1 to +0.1 eV for Sn, -1.2 to -0.3 eV for Ti, -1.1 to -0.3 eV for Cr, +0.3 to +0.4 eV for Fe and +0.2 to +0.9 eV for Co (at most 0.3%), and no other element was tested. A distance between such a line and another element's has that error too, and shifts between like compounds should be surer. On the molecules by which we chose the PAW files, r²SCAN's shifts differed on average from those of all-electron PySCF, whose whole core relaxes, by 0.04 eV for Co (5%; 2 molecules; 0.17 eV in the final-state part alone), 0.03 eV for O (2%; 8 molecules; 0.05 eV in the final-state part alone), 0.04 eV for N (1%; 8 molecules; 0.02 eV in the final-state part alone), 0.05 eV for C (1%; 10 molecules; 0.03 eV in the final-state part alone) and 0.18 eV for Si (7%; 6 molecules; 0.11 eV in the final-state part alone). In tests on Al, Cu or Ru, a line moved by 0.02 eV on average and 0.07 at most with the holes twice as far apart, at the same coverage (6 holes, in PBEsol); by 0.01 eV on average and 0.02 at most with a finer k-mesh (6 holes, in PBEsol); by 0.04 eV on average and 0.14 at most with a cutoff of 600 eV and exact projectors (6 holes, in r²SCAN). At the top of a tall species the holes' distance moved one by 0.11 eV. No thicker slab of a metal was tested. No shift of a surface species from a free molecule was checked against measurements, and such a one also has the error of the face's vacuum level. The lines are for this coverage, and include the field of the species in the other cells. In three PBEsol tests outside metals, a quarter of the coverage moved a line by 0.14 to 0.37 eV, or 14 to 27% of the species' change to the vacuum level. A line also depends on its structure: bonds 0.02 Å shorter moved one molecule's Hf 4f by 0.22 eV.", "substrate": {"about": "Its own lines are of a hole in a supercell of 81 atoms of the bulk crystal, at the slab's calculated lattice. The scales' crystals have lattices of their own, so even a pure metal's line can differ a little from the one that sets its scale.", "binding_energy_eV": {"Co 2p3/2": {"r²SCAN": 778.54, "RPBE": 778.61, "PBEsol": 778.59}, "Si 2p3/2": {"r²SCAN": 99.39, "RPBE": 99.5, "PBEsol": 99.58}}, "clean_face's_work_function_eV": {"r²SCAN": 5.29, "RPBE": 5.06, "PBEsol": 5.2}, "work_function_with_the_species_in_r²SCAN_eV": 5.26}, "lines": [{"line": "Co 2p3/2", "atom": "Co1", "which_is": "Co in Co(CO)3(NO), bonded to 3 C and N, and to Si of the surface", "atoms_like_it_with_itself": 1, "bond_lengths_ang": {"C": [1.75, 1.79, 1.8], "N": [1.92], "surface Si": [2.35]}, "height_over_the_clean_face's_outermost_heavy_atom_ang": 1.9, "binding_energy_eV": {"r²SCAN": 779.84, "RPBE": 779.85, "PBEsol": 779.84}, "shifts": [{"from": "the substrate's own line", "eV": {"r²SCAN": 1.3, "RPBE": 1.24, "PBEsol": 1.25}, "initial-state_part_in_r²SCAN_eV": 1.27, "final-state_part_in_r²SCAN_eV": 0.03}, {"from": "free Co(CO)3(NO)'s Co bonded to N and 3 C", "eV": {"r²SCAN": -2.63, "RPBE": -2.67, "PBEsol": -2.65}, "initial-state_part_in_r²SCAN_eV": 0.03, "final-state_part_in_r²SCAN_eV": -2.66}], "in_r²SCAN": {"bader_charge_without_and_with_the_hole_e": [0.53, 0.41], "species'_gain_of_bader_electrons_with_the_hole": 0.83, "correction_for_the_hole's_images_already_included_eV": -0.01}}, {"line": "O 1s", "atom": "O2", "which_is": "O in Co(CO)3(NO), bonded to N, and to Si of the surface", "atoms_like_it_with_itself": 1, "bond_lengths_ang": {"N": [1.44], "surface Si": [1.76]}, "height_over_the_clean_face's_outermost_heavy_atom_ang": 1.5, "binding_energy_eV": {"r²SCAN": 530.92, "RPBE": 530.93, "PBEsol": 531.11}, "shifts": [{"from": "free Co(CO)3(NO)'s O bonded to N", "eV": {"r²SCAN": -4.04, "RPBE": -4.13, "PBEsol": -4.09}, "initial-state_part_in_r²SCAN_eV": -1.69, "final-state_part_in_r²SCAN_eV": -2.35}], "in_r²SCAN": {"bader_charge_without_and_with_the_hole_e": [-0.91, -0.6], "species'_gain_of_bader_electrons_with_the_hole": 0.66, "correction_for_the_hole's_images_already_included_eV": 0.0}}, {"line": "N 1s", "atom": "N3", "which_is": "N in Co(CO)3(NO), bonded to O and Co, and to Si and Co of the surface", "atoms_like_it_with_itself": 1, "bond_lengths_ang": {"O": [1.44], "Co": [1.92], "surface Si": [1.87], "surface Co": [1.88]}, "height_over_the_clean_face's_outermost_heavy_atom_ang": 1.1, "binding_energy_eV": {"r²SCAN": 398.56, "RPBE": 398.63, "PBEsol": 398.87}, "shifts": [{"from": "free Co(CO)3(NO)'s N bonded to O and Co", "eV": {"r²SCAN": -4.66, "RPBE": -4.55, "PBEsol": -4.51}, "initial-state_part_in_r²SCAN_eV": -1.65, "final-state_part_in_r²SCAN_eV": -3.01}], "in_r²SCAN": {"bader_charge_without_and_with_the_hole_e": [-0.83, -0.83], "species'_gain_of_bader_electrons_with_the_hole": 0.81, "correction_for_the_hole's_images_already_included_eV": 0.0}}, {"line": "C 1s", "atom": "C4", "which_is": "C in Co(CO)3(NO), bonded to O and Co", "atoms_like_it_with_itself": 2, "bond_lengths_ang": {"O": [1.14], "Co": [1.8]}, "height_over_the_clean_face's_outermost_heavy_atom_ang": 2.8, "binding_energy_eV": {"r²SCAN": 286.28, "RPBE": 286.09, "PBEsol": 286.31}, "shifts": [{"from": "free Co(CO)3(NO)'s C bonded to O and Co", "eV": {"r²SCAN": -2.3, "RPBE": -2.37, "PBEsol": -2.34}, "initial-state_part_in_r²SCAN_eV": 0.24, "final-state_part_in_r²SCAN_eV": -2.54}], "in_r²SCAN": {"bader_charge_without_and_with_the_hole_e": [1.04, 0.41], "species'_gain_of_bader_electrons_with_the_hole": 0.85, "correction_for_the_hole's_images_already_included_eV": -0.01}}, {"line": "C 1s", "atom": "C5", "which_is": "C in Co(CO)3(NO), bonded to O and Co", "atoms_like_it_with_itself": 1, "bond_lengths_ang": {"O": [1.14], "Co": [1.75]}, "height_over_the_clean_face's_outermost_heavy_atom_ang": 2.4, "binding_energy_eV": {"r²SCAN": 286.5, "RPBE": 286.32, "PBEsol": 286.53}, "shifts": [{"from": "free Co(CO)3(NO)'s C bonded to O and Co", "eV": {"r²SCAN": -2.09, "RPBE": -2.13, "PBEsol": -2.11}, "initial-state_part_in_r²SCAN_eV": 0.69, "final-state_part_in_r²SCAN_eV": -2.78}], "in_r²SCAN": {"bader_charge_without_and_with_the_hole_e": [0.97, 0.31], "species'_gain_of_bader_electrons_with_the_hole": 0.86, "correction_for_the_hole's_images_already_included_eV": -0.01}}, {"line": "O 1s", "atom": "O6", "which_is": "O in Co(CO)3(NO), bonded to C", "atoms_like_it_with_itself": 3, "bond_lengths_ang": {"C": [1.14]}, "height_over_the_clean_face's_outermost_heavy_atom_ang": 3.5, "binding_energy_eV": {"r²SCAN": 532.84, "RPBE": 532.79, "PBEsol": 532.88}, "shifts": [{"from": "free Co(CO)3(NO)'s O bonded to C", "eV": {"r²SCAN": -1.95, "RPBE": -2.01, "PBEsol": -2.0}, "initial-state_part_in_r²SCAN_eV": 0.3, "final-state_part_in_r²SCAN_eV": -2.25}], "in_r²SCAN": {"bader_charge_without_and_with_the_hole_e": [-1.14, -0.72], "species'_gain_of_bader_electrons_with_the_hole": 0.75, "range_of_the_like_atoms'_initial-state_shifts_from_this_one_eV": [-0.02, 0.05], "correction_for_the_hole's_images_already_included_eV": -0.04}}, {"line": "Co 2p3/2", "atom": "Co7", "which_is": "surface Co bonded to 7 Si, and to N of the species", "atoms_like_it_with_itself": 1, "bond_lengths_ang": {"Si": "2.25 to 2.40", "species N": [1.88]}, "height_over_the_clean_face's_outermost_heavy_atom_ang": -0.6, "binding_energy_eV": {"r²SCAN": 778.56, "RPBE": 778.62, "PBEsol": 778.62}, "shifts": [{"from": "the substrate's own line", "eV": {"r²SCAN": 0.02, "RPBE": 0.01, "PBEsol": 0.02}, "initial-state_part_in_r²SCAN_eV": 0.19, "final-state_part_in_r²SCAN_eV": -0.17}], "in_r²SCAN": {"bader_charge_without_and_with_the_hole_e": [-0.75, -0.53], "correction_for_the_hole's_images_already_included_eV": 0.0}}, {"line": "Si 2p3/2", "atom": "Si8", "which_is": "surface Si bonded to 3 Co and Si, and to O of the species", "atoms_like_it_with_itself": 1, "bond_lengths_ang": {"Co": [2.25, 2.3, 2.34], "Si": [2.56], "species O": [1.76]}, "height_over_the_clean_face's_outermost_heavy_atom_ang": 0.1, "binding_energy_eV": {"r²SCAN": 99.45, "RPBE": 99.53, "PBEsol": 99.63}, "shifts": [{"from": "the substrate's own line", "eV": {"r²SCAN": 0.06, "RPBE": 0.04, "PBEsol": 0.05}, "initial-state_part_in_r²SCAN_eV": 0.14, "final-state_part_in_r²SCAN_eV": -0.08}], "in_r²SCAN": {"bader_charge_without_and_with_the_hole_e": [1.09, 0.32], "correction_for_the_hole's_images_already_included_eV": 0.0}}, {"line": "Si 2p3/2", "atom": "Si9", "which_is": "surface Si bonded to 3 Co and 2 Si, and to Co of the species", "atoms_like_it_with_itself": 1, "bond_lengths_ang": {"Co": [2.22, 2.24, 2.25], "Si": [2.47, 2.6], "species Co": [2.35]}, "height_over_the_clean_face's_outermost_heavy_atom_ang": -0.1, "binding_energy_eV": {"r²SCAN": 98.91, "RPBE": 99.06, "PBEsol": 99.17}, "shifts": [{"from": "the substrate's own line", "eV": {"r²SCAN": -0.47, "RPBE": -0.44, "PBEsol": -0.41}, "initial-state_part_in_r²SCAN_eV": -0.3, "final-state_part_in_r²SCAN_eV": -0.17}], "in_r²SCAN": {"bader_charge_without_and_with_the_hole_e": [0.59, -0.4], "correction_for_the_hole's_images_already_included_eV": 0.0}}, {"line": "Si 2p3/2", "atom": "Si10", "which_is": "surface Si bonded to 3 Co, and to N of the species", "atoms_like_it_with_itself": 1, "bond_lengths_ang": {"Co": [2.22, 2.3, 2.38], "species N": [1.87]}, "height_over_the_clean_face's_outermost_heavy_atom_ang": 0.2, "binding_energy_eV": {"r²SCAN": 99.31, "RPBE": 99.4, "PBEsol": 99.52}, "shifts": [{"from": "the substrate's own line", "eV": {"r²SCAN": -0.08, "RPBE": -0.09, "PBEsol": -0.05}, "initial-state_part_in_r²SCAN_eV": 0.02, "final-state_part_in_r²SCAN_eV": -0.1}], "in_r²SCAN": {"bader_charge_without_and_with_the_hole_e": [0.99, 0.25], "correction_for_the_hole's_images_already_included_eV": 0.0}}], "agreement_of_the_functionals": {"shifts_whose_sign_they_agree_on": 8, "shifts_whose_sign_they_disagree_on": 0, "other_shifts_within_0.1_eV_of_zero_in_one_or_more": 3, "their_mean_span": "0.06 eV, or 3% of the shifts' mean size"}, "clean_face's_top_atoms'_binding_energies_in_r²SCAN_eV": ["Si bonded to 3 Co and 3 Si, 0.0 Å deep: 98.54", "Co bonded to 7 Si, 0.7 Å deep: 778.24", "Si bonded to 4 Co and 3 Si, 1.4 Å deep: 99.23", "Si bonded to 4 Co, 2.9 Å deep: 99.33"], "structure": {"about": "In Å, with z along the outward normal. The atoms with lines are numbered, and the rest of the species and the slab's nearest atoms follow.", "cell_ang": [[11.259, 0.0, 0.0], [-5.629, 9.75, 0.0], [0.0, 0.0, 22.0]], "atoms": ["Co1 0.00 0.00 0.00", "O2 -2.75 0.46 -0.48", "N3 -1.44 0.98 -0.80", "C4 -1.09 -1.13 0.88", "C5 1.41 -0.93 0.47", "O6 -1.71 -1.84 1.52", "Co7 -1.03 0.33 -2.52", "Si8 -3.08 -0.57 -1.86", "Si9 0.87 -0.76 -2.04", "Si10 -1.22 2.58 -1.75", "C 0.67 1.48 0.75", "O 1.10 2.34 1.36", "O 2.31 -1.52 0.87", "Co -2.98 3.61 -2.63", "Co 0.78 -2.89 -2.67", "Co 2.66 0.42 -2.71", "Co -4.89 0.41 -2.77", "Si -1.10 -1.79 -3.39", "Co -2.98 -2.77 -2.51", "Co 0.69 3.62 -2.50", "Si 0.76 1.51 -3.39", "Si -1.10 0.39 -4.89", "Si -2.95 1.46 -3.42", "Si 2.67 -1.80 -3.39", "Si -4.88 -1.79 -3.38", "Si -1.12 4.75 -3.40", "Si -4.90 2.58 -2.02", "Si 2.64 2.58 -1.98", "Si 0.76 -2.85 -4.95"]}, "run_times": ["the ground state of a slab in VASP, in PBEsol and then RPBE and then r²SCAN (90 atoms): 1,219 s on 16 vCPUs (Intel Xeon).", "a core hole of a slab in VASP, in PBEsol and then RPBE and then r²SCAN, 10 runs (90 atoms): 1,412 to 2,128 s each on 16 vCPUs (AMD EPYC, Intel Xeon)."]}